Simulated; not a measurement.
{"formula": "KNb4O6", "space_group": "P4/mmm", "property": "orbital make-up of the electronic states", "method": {"name": "r²SCAN, with Löwdin's projections of the states", "program": "our DFT code", "known_error": "In our tests on 61 crystals, our DFT code and VASP agreed within 0.05 eV on a centre and 1 point on a share nine times in ten, but another choice of orbitals often changes a share by 10 to 60% of itself, and typically moves a centre by 0.1 eV, or by 0.3 for an early metal's d and 0.7 for a metal's p."}, "notes": ["Our DFT code projects the states on free atoms' orbitals, made orthogonal by Löwdin's method, and our own script averages over energy, so counts and shares are approximate.", "A shell's centre is the mean energy of the middle 80% of its filled states, over all its element's atoms, and its marks are the means around their 10% and 90% points. Its count includes its share of the bonds, so a formally empty shell has one too.", "What a shell has below the lowest energy that is counted, as in the 2s bands of N, O and F, is left out, so its count can be short.", "Energies are from the Fermi level, and states are counted down to −12 eV, or −17 for K 3p. A shell may have gaps between its marks, so its centre is a mean and needn't be a level. Weight in a distant band can pull a mark far out, and the centre too.", "Densities of states are of both spins, and are converged to about 5%, except beside narrow peaks and in dips. Those at the Fermi level are averaged over about 0.1 eV, so beside a steep edge they take in its tail.", "The empty d shell of K isn't projected on, though those of Ca, Sr and Ba are. So the other atoms' figures take in part of that weight, and can read up to about a fifth higher than they would beside one of those three.", "The rest of the states lies in shells that aren't named, such as most elements' outer s, or in no orbital, as between the atoms. Most metals' empty p shells aren't projected on, so their neighbours' counts and shares take in part of that weight."], "structure": {"cell": {"a": 4.148, "c": 8.25}, "sites": [["K", "1a", 0, 0, 0], ["Nb", "2e", 0, 0.5, 0.5], ["Nb", "2h", 0.5, 0.5, 0.2415], ["O", "1b", 0, 0, 0.5], ["O", "1c", 0.5, 0.5, 0], ["O", "4i", 0, 0.5, 0.2449]], "relaxed_in": "r²SCAN", "starting_structure": "a measured one from the Crystallography Open Database"}, "values": {"filled_shells": {"K 3p": {"electrons_per_atom": 6.0, "centre_eV": -13.95, "lower_mark_eV": -14.0, "upper_mark_eV": -13.9}, "Nb 4d": {"electrons_per_atom": 3.3, "centre_eV": -3.68, "lower_mark_eV": -7.3, "upper_mark_eV": -0.6}, "O 2p": {"electrons_per_atom": 4.9, "centre_eV": -5.49, "lower_mark_eV": -7.4, "upper_mark_eV": -3.6}}, "states_at_the_fermi_level_per_eV_per_atom": 0.26, "mean_states_per_eV_per_atom_in_ranges_from_the_fermi_level": {"−1.5 to 0 eV": 0.3, "−0.3 to 0 eV": 0.3, "0 to 0.3 eV": 0.23, "0 to 1.5 eV": 0.29}, "shares_at_the_fermi_level_percent": {"Nb 4d": 82, "O 2p": 12, "the rest": 7}, "states_at_the_fermi_level_per_eV_per_atom_of_its_element": {"Nb 4d": 0.59, "O 2p": 0.055}}, "ground_state": {"method": "r²SCAN", "program": "our DFT code", "energy_above_hull_meV_per_atom": 0, "magnetic_order": "none"}, "notes_on_the_results": {"notes": ["Within 1.5 eV of the Fermi level the density of states, per eV and atom and averaged over about 0.1 eV, is highest (0.65) at the upper end of that range. Within 1.5 eV of the Fermi level it is lowest (0.17) at −0.40 eV."]}, "run_times": {"this_property": ["Our DFT code, r²SCAN single point with density of states (11 atoms, 405 k-points, 2,048-point k-mesh for the density of states): 15 s on 16 vCPUs (AMD EPYC)."]}}